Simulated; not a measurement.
{"formula": "YScAu2Si2", "space_group": "P3m1", "property": "orbital make-up of the electronic states", "method": {"name": "r²SCAN, with Löwdin's projections of the states", "program": "our DFT code", "known_error": "In our tests on 61 crystals, our DFT code and VASP agreed within 0.05 eV on a centre and 1 point on a share nine times in ten, but another choice of orbitals often changes a share by 10 to 60% of itself, and typically moves a centre by 0.1 eV, or by 0.3 for an early metal's d and 0.7 for a metal's p."}, "notes": ["Our DFT code projects the states on free atoms' orbitals, made orthogonal by Löwdin's method, and our own script averages over energy, so counts and shares are approximate.", "A shell's centre is the mean energy of the middle 80% of its filled states, over all its element's atoms, and its marks are the means around their 10% and 90% points. Its count includes its share of the bonds, so a formally empty shell has one too.", "Energies are from the Fermi level, and states are counted down to −12 eV, or −17 for Y 4d, Sc 3d and Si 3p. A shell may have gaps between its marks, so its centre is a mean and needn't be a level. Weight in a distant band can pull a mark far out, and the centre too.", "Densities of states are of both spins, and are converged to about 5%, except beside narrow peaks and in dips. Those at the Fermi level are averaged over about 0.1 eV, so beside a steep edge they take in its tail.", "The rest of the states lies in shells that aren't named, such as most elements' outer s, or in no orbital, as between the atoms. Most metals' empty p shells aren't projected on, so their neighbours' counts and shares take in part of that weight.", "The d shells of Y and Sc are wide enough to take in part of the neighbours' states, so their weight in the filled states and at the Fermi level can be too high.", "These states are calculated without spin–orbit coupling, which would split Au 5d."], "caution": "Some of these results are doubtful; see the notes after them.", "values": {"filled_shells": {"Y 4d": {"electrons_per_atom": 2.2, "centre_eV": -3.46, "lower_mark_eV": -8.2, "upper_mark_eV": -1.1}, "Sc 3d": {"electrons_per_atom": 1.9, "centre_eV": -3.15, "lower_mark_eV": -7.6, "upper_mark_eV": -1.0}, "Au 5d": {"electrons_per_atom": 9.5, "centre_eV": -6.25, "lower_mark_eV": -7.3, "upper_mark_eV": -4.6}, "Si 3p": {"electrons_per_atom": 3.3, "centre_eV": -3.8, "lower_mark_eV": -7.2, "upper_mark_eV": -1.4}}, "states_at_the_fermi_level_per_eV_per_atom": 0.22, "mean_states_per_eV_per_atom_in_ranges_from_the_fermi_level": {"−1.5 to 0 eV": 0.21, "−0.3 to 0 eV": 0.071, "0 to 0.3 eV": 0.89, "0 to 1.5 eV": 0.74}, "shares_at_the_fermi_level_percent": {"Sc 3d": 43, "Y 4d": 25, "Si 3p": 11, "Au 5d": 6, "the rest": 15}, "states_at_the_fermi_level_per_eV_per_atom_of_its_element": {"Y 4d": 0.32, "Sc 3d": 0.56, "Au 5d": 0.042, "Si 3p": 0.071}}, "structure": {"cell": {"a": 4.282, "c": 7.188}, "sites": [["Y", "1a", 0, 0, 0], ["Sc", "1a", 0, 0, 0.4981], ["Au", "1b", "1/3", "2/3", 0.3043], ["Au", "1c", "2/3", "1/3", 0.7581], ["Si", "1b", "1/3", "2/3", 0.6967], ["Si", "1c", "2/3", "1/3", 0.2234]], "relaxed_in": "r²SCAN", "starting_structure": "a calculated one from the Open Quantum Materials Database"}, "ground_state": {"method": "r²SCAN", "program": "our DFT code", "energy_above_hull_meV_per_atom": 12, "magnetic_order": "none"}, "notes_on_the_results": {"notes": ["Averaged over about 0.1 eV, the curve that gives the ranges' means has 0.444 at its own Fermi level, so the figures at the Fermi level depend much on how the states are smeared and sampled.", "Within 1.5 eV of the Fermi level the density of states, per eV and atom and averaged over about 0.1 eV, is highest (1.06) at +0.15 eV. It stays above half of that from +0.03 to +0.72 eV. Within 1.5 eV of the Fermi level it is lowest (0.054) at −0.20 eV."]}, "run_times": {"this_property": ["Our DFT code, r²SCAN single point with density of states (6 atoms, 500 k-points, 2,916-point k-mesh for the density of states): 19 s on 16 vCPUs (AMD EPYC)."]}}